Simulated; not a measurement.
{"formula": "LaAu3Al2", "space_group": "Cmmm", "property": "relaxed structure and formation energy", "method": {"name": "r²SCAN", "program": "our DFT code", "known_error": "On alloys and other crystals with few anions or none in our tests, it missed measured formation enthalpies by 0.05 eV per atom and volumes by 1.5% on average. Its competing phases and elements may have used any of our builds. Put on one zero, their energies agreed within 0.13 meV per atom in nine of ten, but about one magnetic run in fifty ended in another state."}, "notes": ["A learned potential took the relaxation's first steps, and DFT finished it. No distortion of lower symmetry was looked for, except any that an order of spins or orbitals brings, so the crystal may be unstable against one.", "The values with spin–orbit coupling rest on a further run, with no atom moved. All the others leave it out. In our tests on six compounds, our DFT code and VASP differed by 0.01 eV per atom on average in the coupling's effect on the formation energy.", "The hull is built from a list of measured and predicted phases of these elements, in the same method. Most of those were relaxed by a learned potential and then loosely by DFT, which in a few left the potential's cell as it was.", "In our tests the cohesive energies of 22 transition metals missed by 0.4 eV per atom on average, and a compound carries its elements' errors in proportion.", "The states at the Fermi level are averaged over about 0.1 eV.", "A label such as Au1 counts that element's sites, in the structure's order.", "The formation energy is relative to double hcp La, fcc Au and fcc Al."], "values": {"formation_energy_eV_per_atom": -0.71, "energy_above_hull_meV_per_atom": 58, "cohesive_energy_eV_per_atom": 4.27, "band_gap_eV": 0.0, "states_at_fermi_level_per_eV_per_atom": 0.42, "unenhanced_sommerfeld_coefficient_mJ_per_K2_per_mol_of_atoms": 0.98, "density_g_per_cm3": 10.9, "volume_Å3_per_atom": 19.89, "magnetic_order": "none", "formation_energy_with_spin_orbit_eV_per_atom": -0.733, "band_gap_with_spin_orbit_eV": 0.0, "states_at_fermi_level_with_spin_orbit_per_eV_per_atom": 0.42, "dimensions_of_bonding": 3, "is_polar": false, "nearest_neighbours_Å": {"Au–Al": 2.69, "La–Au": 3.14}, "neighbours": {"La": "10 Au (2 at 3.14, 4 at 3.26 and 4 at 3.51 Å) and 8 Al at 3.59 Å", "Au1": "4 Al at 2.82 Å, 4 Au at 2.86 Å and 4 La at 3.51 Å [distorted icosahedron]", "Au2": "4 Al at 2.69 Å, 4 Au (2 at 2.86 and 2 at 3.03 Å) and 3 La (1 at 3.14 and 2 at 3.26 Å)", "Al": "6 Au (4 at 2.69 and 2 at 2.82 Å), 2 Al at 2.72 Å and 4 La at 3.59 Å [icosahedron]"}, "lowest_mixture_of_other_formulas": [{"formula": "La2Au6Al3", "space_group": "R-3c", "share_of_atoms": 0.733, "formation_energy_eV_per_atom": -0.79, "structure_is_by_analogy": true}, {"formula": "LaAu2Al2", "space_group": "P4/nmm", "share_of_atoms": 0.167, "formation_energy_eV_per_atom": -0.83, "structure_is_by_analogy": true}, {"formula": "AuAl2", "space_group": "Fm-3m", "share_of_atoms": 0.1, "formation_energy_eV_per_atom": -0.483, "structure_is_from": "the Materials Project"}], "energy_above_that_mixture_meV_per_atom": 56}, "structure": {"cell": {"a": 5.449, "b": 9.869, "c": 4.439}, "sites": [["La", "2a", 0, 0, 0], ["Au", "2c", 0.5, 0, 0.5], ["Au", "4i", 0, 0.3177, 0], ["Al", "4f", 0.25, 0.25, 0.5]], "relaxed_in": "r²SCAN", "before_relaxation": {"source": "a guess, made by putting other elements into another crystal's structure, and relaxing or resizing it with learned potentials", "space_group": "Cmmm", "cell": {"a": 5.44, "b": 9.807, "c": 4.442}, "sites": [["La", "2a", 0, 0, 0], ["Au", "2c", 0.5, 0, 0.5], ["Au", "4i", 0, 0.3178, 0], ["Al", "4f", 0.25, 0.25, 0.5]]}}, "notes_on_the_results": {"notes": ["The crystal lies 58 meV per atom above another structure of this formula, one built by analogy with a form of SrAu₃Al₂, in space group Pnma. That structure has a formation energy of −0.769 eV per atom and 20.4 Å³ per atom, and is listed with 24 atoms in its primitive cell. On its own mesh of k-points, that structure's gap is zero in r²SCAN.", "The relaxed crystal is itself among the listed phases, one built by analogy with a form of LaAg₃Al₂.", "No lower state came from starting with parallel or opposed spins."]}, "run_times": {"relaxation_and_ground_state": ["The learned potential PET-MAD, first guess at the structure, which DFT may not use (6 atoms): 9 s on 4 vCPUs (AMD EPYC).", "Our DFT code, r²SCAN single point, 8 runs: from 8 s (6 atoms, 256 k-points, light settings) to 36 s (12 atoms, 128 k-points, spin-polarised, light settings) on 4 vCPUs (Intel Xeon), summing to 2.5 min.", "Our DFT code, r²SCAN single point, 2 runs (12 atoms, 128 k-points, spin-polarised, light settings): 8 to 9 s each on 16 vCPUs (Intel Xeon).", "Our DFT code, r²SCAN relaxation (6 atoms, 336 k-points, 5 steps): 19 s on 4 vCPUs (Intel Xeon).", "Our DFT code, r²SCAN single point with band energies (6 atoms, 360 k-points, bands at 311 k-points): 9 s on 16 vCPUs (Intel Xeon).", "Our DFT code, r²SCAN single point with density of states (6 atoms, 189 k-points, 1,512-point k-mesh for the density of states): 11 s on 4 vCPUs (Intel Xeon).", "Our DFT code, r²SCAN+SOC single point with density of states (6 atoms, 189 k-points, 1,512-point k-mesh for the density of states): 9 s on 16 vCPUs (AMD EPYC).", "Together these used 22 vCPU-minutes."]}}